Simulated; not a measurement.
{"formula": "Ba2MnO4", "space_group": "I4/mmm", "property": "lattice thermal conductivity", "of": {"temperature_K": 600}, "method": {"name": "the phonons' Boltzmann equation with three-phonon, four-phonon and isotope scattering but none by spins, and wave-like tunnelling between branches, on forces from r²SCAN+U", "program": "The DFT code, phono3py 4.13 and FourPhonon 1.3, with our own scripts for the force constants", "known_error": "In our test of r²SCAN near 300 K on 7 crystals with such strongly damped phonons, it was typically a factor of 1.4 from the measured value, and mostly too low. None of those was a metal or a magnet, or held hydrogen."}, "notes": ["The crystal is taken as perfectly ordered, and any mixing of its elements on one kind of site, as in a solid solution, would usually lower the conductivity, and greatly if their masses differ widely.", "The conductivity is a mean over directions, for the perfect lattice as it is at 0 K, whether or not that survives to this temperature.", "The force constants were fitted to the forces in 50 randomly displaced supercells, with Born charges found by perturbation theory with PBEsol+U, on the crystal as relaxed in that, with a U of 3.9 eV on Mn.", "The strongest bonds set the cubic forces' share, which says little of a loosely held atom.", "The carriers' medians are weighted by the heat that each mode carries, and that of the free path needn't be the product of the other two. These medians follow whichever modes still carry the heat, so more scattering can raise them.", "The carriers' speed along a direction is only its part that way, and the figures that name no direction are of the mean.", "Branches are counted from the lowest at each wavevector.", "The phonons' mesh has 1,690 wavevectors, and a listed mode's share of the heat is that of all its equivalent wavevectors together. The modes nearest Γ also stand for the longer waves that the mesh misses, so their shares, and those of the lowest frequencies, depend on the mesh.", "Tunnelling between branches is in the conductivity, and is left out of the shares of the heat and of the medians.", "The heat capacity and the diffusivity too are the vibrations' alone.", "Wavevectors q are in the reciprocal axes of the conventional cell.", "The remaining notes are on the crystal's structure and ground state.", "In our tests on oxides, the gap in r²SCAN with a U missed measured ones by 0.5 eV on average, and was about as often too wide as too narrow.", "r²SCAN+U can choose the wrong magnetic order, or give one to a crystal that really has none."], "caution": "Some of these results are doubtful; see the notes after them.", "structure": {"cell": {"a": 3.93, "c": 13.259}, "sites": [["Ba", "4e", 0, 0, 0.356], ["Mn", "2a", 0, 0, 0], ["O", "4c", 0, 0.5, 0], ["O", "4e", 0, 0, 0.1451]], "relaxed_in": "r²SCAN+U (U = 1.7 eV on Mn)", "starting_structure": "a calculated one from the Materials Project"}, "values": {"conductivity_W_per_m_K": 3.0, "conductivity_by_axis_W_per_m_K": {"a": 3.7, "b": 3.7, "c": 1.6}, "isotopically_pure_conductivity_W_per_m_K": 3.0, "conductivity_in_100_nm_grains_W_per_m_K": 2.6, "conductivity_by_axis_within_one_100_nm_grain_W_per_m_K": {"a": 3.2, "b": 3.2, "c": 1.2}, "frequency_below_which_heat_is_carried_in_100_nm_grains_cm-1": {"50%": 83, "90%": 341}, "percent_of_heat_by_the_lowest_three_branches_in_100_nm_grains": 62, "lattice_thermal_diffusivity_mm2_per_s": 1.1, "isochoric_heat_capacity_MJ_per_m3_K": 2.7, "heat_carriers": {"median_free_path_nm": 8.3, "median_speed_km_per_s": 2.8, "median_lifetime_ps": 2.5, "percent_of_heat_capacity_that_carries_half_the_heat": 1.8}, "heat_carriers_along_the_best_direction": {"median_speed_km_per_s": 2.1, "median_lifetime_ps": 2.4, "percent_of_heat_capacity_that_carries_half_the_heat": 1.5}, "heat_carriers_along_the_worst_direction": {"median_speed_km_per_s": 2.2, "median_lifetime_ps": 4.5, "percent_of_heat_capacity_that_carries_half_the_heat": 0.25}, "frequency_below_which_heat_is_carried_cm-1": {"50%": 73, "90%": 315}, "percent_of_heat_by_frequency_cm-1": {"0 to 50": 32, "50 to 100": 35, "100 to 150": 10, "150 to 200": 3, "200 to 250": 5, "250 to 300": 4, "300 to 350": 4, "350 to 400": 4, "over 400": 4}, "percent_of_heat_by_branch": {"1": 29, "2": 26, "3": 13, "4": 3, "5": 4, "6": 2, "7 to 21": 23}, "modes_that_carry_the_most_heat": [{"branch": 1, "at": "q = (1/13, 0, 0)", "equivalent_wavevectors": 4, "frequency_cm-1": 16, "speed_km_per_s": 2.6, "lifetime_ps": 74, "percent_of_heat": 3.9}, {"branch": 2, "at": "q = (1/13, 0, 1/5)", "equivalent_wavevectors": 8, "frequency_cm-1": 28, "speed_km_per_s": 3.6, "lifetime_ps": 22, "percent_of_heat": 3.5}, {"branch": 2, "at": "q = (1/13, 0, 0)", "equivalent_wavevectors": 4, "frequency_cm-1": 26, "speed_km_per_s": 3.8, "lifetime_ps": 26, "percent_of_heat": 3.0}, {"branch": 3, "at": "q = (0, 0, 1/5)", "equivalent_wavevectors": 2, "frequency_cm-1": 26, "speed_km_per_s": 5.2, "lifetime_ps": 28, "percent_of_heat": 2.0}, {"branch": 1, "at": "q = (1/13, 1/13, 0)", "equivalent_wavevectors": 4, "frequency_cm-1": 23, "speed_km_per_s": 2.8, "lifetime_ps": 31, "percent_of_heat": 1.5}, {"branch": 1, "at": "q = (1/13, 0, 2/5)", "equivalent_wavevectors": 8, "frequency_cm-1": 34, "speed_km_per_s": 3.2, "lifetime_ps": 15, "percent_of_heat": 1.4}, {"branch": 2, "at": "q = (0, 0, 1/5)", "equivalent_wavevectors": 2, "frequency_cm-1": 11, "speed_km_per_s": 2.2, "lifetime_ps": 110, "percent_of_heat": 1.4}, {"branch": 1, "at": "q = (0, 0, 1/5)", "equivalent_wavevectors": 2, "frequency_cm-1": 11, "speed_km_per_s": 2.2, "lifetime_ps": 110, "percent_of_heat": 1.4}], "heat_capacity_weighted_anharmonic_linewidth_percent_of_frequency": 7.3, "cubic_forces_at_classical_thermal_displacements_percent_of_harmonic": 22, "four_phonon_percent_of_heat_carrying_phonons_scattering": 11, "tunnelling_percent_of_conductivity": 16}, "ground_state": {"method": "r²SCAN+U", "program": "dft", "energy_above_hull_meV_per_atom": 27, "magnetic_order": "antiferromagnetic"}, "notes_on_the_results": {"notes": ["The forces are those of the antiferromagnetic state that was calculated, at 0 K. Its spins then have less symmetry than the crystal, so the fit averages the force constants over their domains, and misses the harmonic forces by 1.9%. Heat that the spins carry is left out, and so is their scattering of phonons. That scattering would lower the lattice's part, above all where the spins are disordered. In our test at 300 K, MnF₂, MnO and MnTe, and NiO and Fe₂O₃ with a U, came out at 0.7 to 1.4 times their measured conductivities, but Cr₂O₃ at 3.4 times.", "The conductivity would be 13% higher without four-phonon scattering, and 5% lower in the relaxation-time approximation.", "Our own correction for the longest sound waves, which phono3py's mesh samples poorly, gives 7% of the conductivity.", "The grains' walls are taken to scatter every phonon. The conductivity in grains includes 0.49 W/(m K) of tunnelling, which was calculated again with the walls' scattering added to the modes' widths. The values by axis within one grain include tunnelling.", "Tunnelling isn't calculated again for the mean values without four-phonon scattering and with one isotope of each element, but is held at 0.49 W/(m K).", "By the fitted force constants, the lowest optical mode at Γ is 104 cm⁻¹, moving the atoms mostly perpendicular to c, with 99% of its kinetic energy on Ba; and the lowest mode of the waves that double the cell, at the zone-boundary point q = (0, 0, 1), is 41 cm⁻¹, moving the atoms mostly perpendicular to c, with 64% of its kinetic energy on Ba, 22% on Mn and 14% on O. A mode can be low because its atoms are heavy, so these shares needn't show which atom is held most loosely. But a separate calculation by frozen waves gave 55 cm⁻¹ for the lowest optical mode at Γ. So at least one of the two calculations is off there, and the conductivity may be too.", "At 600 K its phonons are strongly damped. Heat then also shifts their frequencies, which is left out, and can change the value by a third or more.", "A separate calculation of its harmonic spectrum, by frozen waves, found no imaginary mode at its own wavevectors.", "The remaining notes are on the crystal's structure and ground state.", "Learned potentials relaxed some other structures of this formula and put them higher, and DFT didn't calculate them, so one may still be lower."]}, "run_times": {"this_property": ["Drawing of randomly displaced supercells: 1 s on 4 vCPUs (AMD EPYC).", "r²SCAN+U single point, 54 runs (spin-polarised): from 14 s (42 atoms, 12 k-points) to 58 s (70 atoms, 16 k-points) on 16 vCPUs (AMD EPYC), summing to 26 min.", "PBEsol+U single point, 14 runs (14 atoms, spin-polarised): from 4 s to 15 s (both of those: 36 k-points, light settings) on 4 vCPUs, summing to 2.1 min.", "PBEsol+U search for the lowest filling of the orbitals, 2 runs (14 atoms, 3×3×3 k-mesh, spin-polarised, light settings): 3 to 4 s each on 4 vCPUs.", "PBEsol+U relaxation (14 atoms, 120 k-points, spin-polarised, 6 steps): 16 s on 4 vCPUs (AMD EPYC 9R45).", "PBEsol+U single point with band energies, 3 runs (14 atoms, 200 k-points, spin-polarised): from 12 s (bands at 27 k-points) to 33 s (bands at 129 k-points) on 4 vCPUs, summing to 58 s.", "PBEsol+U DFPT permittivity and Born charges with their ground state (14 atoms, 200 k-points, 800-point k-mesh for the field's response in a reduced basis, 1,120-point k-mesh for the sum of the electric susceptibility, spin-polarised): 6.1 min on 16 vCPUs (AMD EPYC).", "phono3py and FourPhonon, phonon Boltzmann transport with three-phonon scattering and randomly sampled four-phonon processes, after a fit of force constants to given forces (7 atoms, 1,690 three-phonon q-points): 3.6 min on 16 vCPUs (AMD EPYC).", "Together these used 9.7 vCPU-hours."]}}